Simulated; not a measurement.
{"formula": "C14H16O2", "space_group": "P-1", "property": "electric field gradients and quadrupole couplings", "method": {"name": "r²SCAN+rVV10", "program": "dft", "known_error": "In our tests on 74 crystals, 83 quadrupole couplings of various elements lay typically 10% from the measured ones, and within 25% four times in five, though small ones can be far off."}, "notes": ["The gradients are for atoms at rest. Vzz is the tensor's principal value of largest size. A coupling is the size of eQVzz/h, for the isotope's tabulated quadrupole moment Q (Stone, IAEA, INDC(NDS)-0833, 2021). A site's number counts its element's sites in the structure's order.", "Our tests had no ²H. Where water or a CH₃, NH₃ or NH₄ group turns, a measured coupling is an average, and can be far smaller.", "The remaining notes are on the crystal's structure and ground state.", "In a crystal of molecules, the gap in r²SCAN+rVV10 was typically 35 to 45% narrower than by G₀W₀ in our tests."], "caution": "Some of these results are doubtful; see the notes after them.", "structure": {"cell": {"a": 6.556, "b": 7.513, "c": 11.771, "alpha": 95.19, "beta": 98.52, "gamma": 116.26}, "sites": [["C", "2i", 0.0104, 0.1873, 0.3793], ["C", "2i", 0.023, 0.9841, 0.7159], ["C", "2i", 0.0345, 0.1834, 0.1042], ["C", "2i", 0.0443, 0.5153, 0.6628], ["C", "2i", 0.1189, 0.4804, 0.7836], ["C", "2i", 0.1382, 0.9524, 0.8302], ["C", "2i", 0.1768, 0.7463, 0.6645], ["C", "2i", 0.2093, 0.536, 0.3694], ["C", "2i", 0.2356, 0.3758, 0.3928], ["C", "2i", 0.2296, 0.7073, 0.9839], ["C", "2i", 0.2661, 0.6854, 0.8636], ["C", "2i", 0.2841, 0.8509, 0.7942], ["C", "2i", 0.3731, 0.5552, 0.8282], ["C", "2i", 0.3955, 0.7419, 0.369], ["H", "2i", -0.0079, 0.1334, 0.4628], ["H", "2i", -0.002, 0.3573, 0.8187], ["H", "2i", 0.0856, 0.4298, 0.5973], ["H", "2i", 0.1401, 0.1183, 0.0744], ["H", "2i", 0.1411, 0.0135, 0.2784], ["H", "2i", 0.1391, 0.1304, 0.6968], ["H", "2i", 0.1487, 0.3331, 0.1555], ["H", "2i", 0.2495, 0.0969, 0.8884], ["H", "2i", 0.3096, 0.7845, 0.6121], ["H", "2i", 0.3627, 0.8577, 0.4142], ["H", "2i", 0.4029, 0.3776, 0.4175], ["H", "2i", 0.3997, 0.7677, 0.2791], ["H", "2i", 0.4269, 0.4843, 0.8942], ["H", "2i", 0.4658, 0.9641, 0.8056], ["H", "2i", 0.4864, 0.6061, 0.7669], ["H", "2i", 0.433, 0.2373, 0.5897], ["O", "2i", 0.0906, 0.7921, 1.0008], ["O", "2i", 0.3128, 0.6569, 0.0664]], "relaxed_in": "r²SCAN+rVV10", "starting_structure": "a measured one from the Crystallography Open Database"}, "values": {"sites": {"C1": {"Vzz_1e21_V_per_m2": 0.51, "asymmetry": 0.87}, "C2": {"Vzz_1e21_V_per_m2": 0.71, "asymmetry": 0.77}, "C3": {"Vzz_1e21_V_per_m2": 4.93, "asymmetry": 0.17}, "C4": {"Vzz_1e21_V_per_m2": -0.56, "asymmetry": 0.87}, "C5": {"Vzz_1e21_V_per_m2": 2.21, "asymmetry": 0.08}, "C6": {"Vzz_1e21_V_per_m2": -0.73, "asymmetry": 0.41}, "C7": {"Vzz_1e21_V_per_m2": -0.78, "asymmetry": 0.22}, "C8": {"Vzz_1e21_V_per_m2": 2.75, "asymmetry": 0.6}, "C9": {"Vzz_1e21_V_per_m2": 1.99, "asymmetry": 0.73}, "C10": {"Vzz_1e21_V_per_m2": -3.58, "asymmetry": 0.89}, "C11": {"Vzz_1e21_V_per_m2": -2.0, "asymmetry": 0.94}, "C12": {"Vzz_1e21_V_per_m2": -0.87, "asymmetry": 0.77}, "C13": {"Vzz_1e21_V_per_m2": 1.82, "asymmetry": 0.22}, "C14": {"Vzz_1e21_V_per_m2": 0.53, "asymmetry": 0.83}, "H1": {"Vzz_1e21_V_per_m2": 2.7, "asymmetry": 0.01, "isotope": "2H", "quadrupole_coupling_size_MHz": 0.187, "highest_NQR_line_MHz": 0.14}, "H2": {"Vzz_1e21_V_per_m2": 2.82, "asymmetry": 0.08, "isotope": "2H", "quadrupole_coupling_size_MHz": 0.195, "highest_NQR_line_MHz": 0.15}, "H3": {"Vzz_1e21_V_per_m2": 2.66, "asymmetry": 0.01, "isotope": "2H", "quadrupole_coupling_size_MHz": 0.184, "highest_NQR_line_MHz": 0.139}, "H4": {"Vzz_1e21_V_per_m2": 2.72, "asymmetry": 0.09, "isotope": "2H", "quadrupole_coupling_size_MHz": 0.188, "highest_NQR_line_MHz": 0.145}, "H5": {"Vzz_1e21_V_per_m2": 2.75, "asymmetry": 0.01, "isotope": "2H", "quadrupole_coupling_size_MHz": 0.19, "highest_NQR_line_MHz": 0.143}, "H6": {"Vzz_1e21_V_per_m2": 2.76, "asymmetry": 0.02, "isotope": "2H", "quadrupole_coupling_size_MHz": 0.191, "highest_NQR_line_MHz": 0.144}, "H7": {"Vzz_1e21_V_per_m2": 2.66, "asymmetry": 0.07, "isotope": "2H", "quadrupole_coupling_size_MHz": 0.184, "highest_NQR_line_MHz": 0.141}, "H8": {"Vzz_1e21_V_per_m2": 2.67, "asymmetry": 0.02, "isotope": "2H", "quadrupole_coupling_size_MHz": 0.184, "highest_NQR_line_MHz": 0.139}, "H9": {"Vzz_1e21_V_per_m2": 2.8, "asymmetry": 0.0, "isotope": "2H", "quadrupole_coupling_size_MHz": 0.194, "highest_NQR_line_MHz": 0.145}, "H10": {"Vzz_1e21_V_per_m2": 2.77, "asymmetry": 0.03, "isotope": "2H", "quadrupole_coupling_size_MHz": 0.191, "highest_NQR_line_MHz": 0.145}, "H11": {"Vzz_1e21_V_per_m2": 2.88, "asymmetry": 0.05, "isotope": "2H", "quadrupole_coupling_size_MHz": 0.199, "highest_NQR_line_MHz": 0.152}, "H12": {"Vzz_1e21_V_per_m2": 2.67, "asymmetry": 0.02, "isotope": "2H", "quadrupole_coupling_size_MHz": 0.185, "highest_NQR_line_MHz": 0.139}, "H13": {"Vzz_1e21_V_per_m2": 2.83, "asymmetry": 0.05, "isotope": "2H", "quadrupole_coupling_size_MHz": 0.196, "highest_NQR_line_MHz": 0.149}, "H14": {"Vzz_1e21_V_per_m2": 2.71, "asymmetry": 0.01, "isotope": "2H", "quadrupole_coupling_size_MHz": 0.187, "highest_NQR_line_MHz": 0.141}, "H15": {"Vzz_1e21_V_per_m2": 2.89, "asymmetry": 0.06, "isotope": "2H", "quadrupole_coupling_size_MHz": 0.199, "highest_NQR_line_MHz": 0.152}, "H16": {"Vzz_1e21_V_per_m2": 2.82, "asymmetry": 0.03, "isotope": "2H", "quadrupole_coupling_size_MHz": 0.195, "highest_NQR_line_MHz": 0.147}, "O1": {"Vzz_1e21_V_per_m2": 15.1, "asymmetry": 0.52, "Vzz_axis": "at 33° to its shortest bond (to C)", "isotope": "17O", "quadrupole_coupling_size_MHz": 9.34, "highest_NQR_line_MHz": 2.67}, "O2": {"Vzz_1e21_V_per_m2": -14.6, "asymmetry": 0.06, "Vzz_axis": "at 90° to its shortest bond (to C)", "isotope": "17O", "quadrupole_coupling_size_MHz": 9.03, "highest_NQR_line_MHz": 2.71}}}, "ground_state": {"method": "r²SCAN+rVV10", "program": "dft", "energy_above_hull_meV_per_atom": 165, "magnetic_order": "none"}, "notes_on_the_results": {"notes": ["By Löwdin's projections, O1's p orbital along the axis of Vzz holds 1.27 electrons, and the two across it 1.71 each on average; O2's p orbital along the axis of Vzz holds 1.81 electrons, and the two across it 1.48 each on average. These counts move charge from anions to cations, so they compare only between sites with like neighbours, and to about 0.03 electron. In our tests such counts followed large changes of a gradient, but not always those of about 10%.", "Where the asymmetry is near 1, Vzz's sign and axis say little.", "The remaining notes are on the crystal's structure and ground state.", "Its volume ends 7% smaller than in the measured structure from which it began. The calculation leaves out thermal and zero-point expansion."]}, "run_times": {"this_property": ["r²SCAN+rVV10 single point with electric field gradients (64 atoms, 90 k-points): 25 s on 16 vCPUs (Intel Xeon).", "r²SCAN+rVV10 single point (64 atoms, 90 k-points): 31 s on 16 vCPUs (Intel Xeon).", "Together these used 15 vCPU-minutes."]}}